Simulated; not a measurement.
{"formula": "Ba4B11O20F", "space_group": "Cmc2_1", "property": "the gap and the moments in a hybrid functional", "method": {"name": "a hybrid functional, starting from the crystal as relaxed in r²SCAN", "program": "dft", "settings": {"hybrid": "r2SCANh"}, "run_in": "r²SCANh", "as_run": ["The DFT code calculated the crystal as relaxed in r²SCAN, with no atom moved, in r²SCANh, which has 10% exact exchange at every range, with the rest of exchange and correlation from r²SCAN."], "in_general": "Bands and any moments are made self-consistent in the hybrid from the ground state's magnetic order, with atoms held and without spin–orbit coupling. The less a crystal screens, the more exact exchange it needs. In our tests against 125 nonmagnetic solids' measured gaps, HSE06 was mostly nearer where PBE0 gave under 5 eV, which averaged 0.5 too wide. PBE0 was nearer above. Beyond 6.5 eV both fell short. The DFT code gives the levels and the moments, and our own scripts find the band edges among them."}, "notes": ["The DFT code calculated the crystal as relaxed in r²SCAN, with no atom moved, in r²SCANh, which has 10% exact exchange at every range, with the rest of exchange and correlation from r²SCAN."], "values": {"band_gap_by_r²SCANh_in_eV": 6.44}, "structure": {"cell": {"a": 18.841, "b": 10.727, "c": 8.648}, "sites": [["Ba", "4a", 0, 0.0845, 0], ["Ba", "4a", 0, 0.3283, 0.3689], ["Ba", "8b", 0.1728, 0.2519, 0.7037], ["B", "4a", 0, 0.3279, 0.7795], ["B", "8b", 0.0652, 0.4167, 0.0112], ["B", "8b", 0.148, 0.2536, 0.1033], ["B", "8b", 0.1627, 0.0993, 0.3143], ["B", "8b", 0.1798, 0.032, 0.0493], ["B", "8b", 0.19, 0.4671, 0.0295], ["O", "4a", 0, 0.2421, 0.6663], ["O", "4a", 0, 0.4761, 0.0544], ["O", "8b", 0.063, 0.369, 0.8481], ["O", "8b", 0.08, 0.3129, 0.1144], ["O", "8b", 0.1224, 0.4878, 0.5188], ["O", "8b", 0.1425, 0.1435, 0.0029], ["O", "8b", 0.1535, 0.0794, 0.4688], ["O", "8b", 0.1652, 0.0014, 0.214], ["O", "8b", 0.1713, 0.2185, 0.262], ["O", "8b", 0.203, 0.3409, 0.0395], ["O", "8b", 0.2434, 0.4471, 0.5291], ["F", "4a", 0, 0.0888, 0.2957]], "relaxed_in": "r²SCAN", "starting_structure": "a measured one from the Crystallography Open Database"}, "notes_on_the_results": {"notes": ["Band gap (r²SCANh): 6.44 eV, direct, at Γ. The valence bands are as high at a point near k = (0.08, 0.06, 0.28), to within 0.01 eV. r²SCAN's own gap is 5.59 eV, and direct. Here k is in the reciprocal axes of the conventional cell."]}, "run_times": {"this_calculation": ["r²SCANh single point with band energies (72 atoms, 9 k-points, bands at 6 k-points): 9.8 min on 32 vCPUs (Intel Xeon)."]}}